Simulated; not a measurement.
{"formula": "Cu2CdSiTe2S2", "space_group": "Fmm2", "property": "point defect", "of": {"defect": "Al on Si's site"}, "method": {"name": "HSE06 supercell at one k-point, with the atoms held where r²SCAN left them after a search in PBEsol, and corrected for its size", "program": "VASP 6.6.1, with our DFT code for the band gap and the permittivities, and pydefect 0.10.1 for the correction"}, "notes": ["Charges from +1 to −1 were calculated, in a supercell of 48 atoms whose images lie 10.7 Å apart. There, at one mean-value k-point, away from Γ, VASP relaxed eight defect structures with PBEsol, and then, with r²SCAN, the best at each charge that the defect held. A relaxation stops, often at its first step in the second functional, once it is predicted to gain under 4 meV more in the first or 8 meV in the second, and that gain is counted. One that runs out of steps may have up to 50 meV left. The size correction (after Kumagai and Oba) uses a static permittivity of 10.9 to 12.3 by axis.", "Only the nearest neighbours are listed, so longer bonds may be left out.", "A shallow level's depth isn't the hybrid's own, since the model takes its mass and permittivity from the study in r²SCAN.", "The remaining notes are on the crystal's structure and ground state.", "r²SCAN puts Cu's and Ag's filled d levels too high, so such a compound's gap is typically 0.6 to 1.1 eV too narrow, and can close."], "caution": "Some of these results are doubtful; see the notes after them.", "values": {"host_band_gap_eV": 1.17, "stable_charges": [0, -1], "transition_levels": [{"charges": "0/-1", "above_valence_band_eV": 0.05, "below_conduction_band_eV": 1.12, "kind": "shallow acceptor"}]}, "structure": {"cell": {"a": 8.194, "b": 8.265, "c": 11.006}, "sites": [["Cu", "8b", 0.25, 0.25, 0], ["Cd", "4a", 0, 0, 0.2079], ["Si", "4a", 0, 0, 0.7114], ["Te", "8c", 0, 0.231, 0.859], ["S", "8d", 0.2143, 0, 0.5947]], "relaxed_in": "r²SCAN", "starting_structure": "a calculated one from the Open Quantum Materials Database"}, "ground_state": {"method": "r²SCAN", "program": "our DFT code", "energy_above_hull_meV_per_atom": 77, "magnetic_order": "none"}, "notes_on_the_results": {"notes": ["VASP then ran HSE06 on two of the defect's structures and on the perfect cell, with the atoms held. Those are the states that were stable in r²SCAN or might become so, and the hybrid hasn't tested any other charge. The valence-band top is the perfect cell's highest level, moved by r²SCAN's step from its k-point to the true top, and the gap of 1.2 eV is HSE06's by our DFT code. These values leave out spin–orbit coupling, which narrows the ground state's gap by 0.02 eV.", "As the Fermi level rises through the gap, the defect's charge goes from 0 to −1. (0/−1) is shallow: no deeper state of its hole was found, and a hydrogen-like model with a calculated band mass of 0.53 free-electron masses binds it by roughly 0.052 eV. No positive state was found to be stable in the gap.", "Counting from the valence-band top, the study from r²SCAN's energies, in the same gap, has (0/−1) shallow, about 0.052 eV from the valence-band top by a hydrogen-like model.", "At a charge of −1, it has 2 S at 2.27 Å and 2 Te at 2.58 Å, where Si had 2 S at 2.18 Å and 2 Te at 2.51 Å.", "In HSE06 some of the charge is in a band at a charge of 0, so that state is left out.", "These further numbers aren't settled. A state at a charge of 0 isn't counted, since some of the charge is in a band. If it is counted, then by HSE06's own states, at 0 and −1, (0/−1) lies 0.23 eV above the valence-band top. The energy of so spread a hole depends on the cell. At its one k-point, the perfect crystal's highest filled level lies 0.07 eV below the valence-band top, and the hole gains up to 0.12 eV by exchange with itself."], "on_the_method": {"known_error": "Only two deep acceptors' levels were checked, which were 0.06 and 0.13 eV deeper than measured."}}, "run_times": {"this_property": ["Our DFT code, r²SCAN single point (8 atoms, 4×4×4 k-mesh): 12 s on 4 vCPUs (AMD EPYC).", "Our DFT code, HSE06 single point with band energies (8 atoms, 75 k-points, bands at 1 k-point): 56 s on 16 vCPUs (AMD EPYC).", "Our DFT code, r²SCAN single point with band energies (8 atoms, 5×5×5 k-mesh, bands at 4 k-points): 17 s on 4 vCPUs (AMD EPYC).", "Our DFT code, r²SCAN DFPT Γ-point phonons, permittivity and Born charges with their ground state (8 atoms, 200 k-points, further k-points of its own for the field's response): 84 s on 16 vCPUs (AMD EPYC).", "pydefect, finite-size charge corrections, 8 runs: 2 to 3 s each on 4 vCPUs (AMD EPYC), summing to 17 s.", "Its runs, timed or not, include those on the perfect crystal, and the semilocal search for the defect's structures."]}}